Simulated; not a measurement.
{"material": "amorphous Si₃₇C₃₁H₁₈N₁₄ at 2.300 g/cm³", "family": "covalent amorphous films", "design": {"base": "Si", "second": "C", "second_percent": 31, "third": "H", "third_percent": 18, "fourth": "N", "fourth_percent": 14, "packing": 89}, "nominal_atomic_percent": {"C": 31.0, "H": 18.0, "N": 14.0, "Si": 37.0}, "method": "One cell of this glass, which learned potentials quenched from the melt and DFT then relaxed. One cell's values scatter about the glass's. Springs hindered gas molecules from forming while it was hot, and where there is Si they also hinder any O from bonding to C or H. The density is an input. So fast a quench leaves far more dangling bonds than a real film has, and the composition may really crystallise or unmix. VASP then calculated the cells in r²SCAN+rVV10 at one k-point, without spin. A cell counts as relaxed if no force is over 0.15 eV/Å. A learned potential proposes how the ions follow a strain or a field, and directions in which it slides are pinned. That can leave one cell's modulus a fifth too high. The moduli are Voigt's averages, an upper bound. Neighbours are counted within 0.4 Å of the sum of their covalent radii but not across four-membered rings, and their means are over the atoms other than hydrogen. The mean bond length averages each kind of bond's median, and leaves out bonds to hydrogen. The formation energy is from the elements' crystals and molecules, whose runs had their own cutoff and k-meshes, with no correction. The electrons' responses are plain r²SCAN's. The spectrum is of independent electrons on a finer mesh, with the empty bands raised by HSE06's shift. The index is at 633 nm, from ε∞ in a finite field, with that spectrum's dispersion. A defect's absorption can pull a cell's index below √ε∞.", "check_against_measurements": {"summary": "Against measurements on deposited films, at their measured densities, this method's mean error, and its root-mean-square error in a change, were: Young's modulus 15% high and 31% (9 cases, and 4 with no value); index 31% high and 76% (10 cases, and 7 with no value); dielectric constant κ 4% low and 23% (13 cases, and 1 with no value). Over amorphous materials of all sorts, they were 1% high and 2% for 50 bond lengths, and 1% high and 13% for 53 coordination numbers. The index did no better than predicting no change. No formation energy or thermal conductivity was compared.", "properties": {"Young's modulus": {"bar": "missed, with an error in a change of 31%, against a bar of 22% and 143% for predicting no change", "least_change_taken_as_resolved": "37%"}, "dielectric constant κ": {"bar": "missed, with an error in a change of 23%, against a bar of 15% and 40% for predicting no change", "least_change_taken_as_resolved": "27%"}, "mean bond length": {"bar": "missed, with an error in a change of 2.7% among films, against a bar of 2% and 22% for predicting no change", "least_change_taken_as_resolved": "4%"}, "mean coordination number": {"bar": "missed, with an error in a change of 13% (15% among films), against a bar of 10% and 69% for predicting no change", "least_change_taken_as_resolved": "17%"}}, "failed": {"refractive index": "an error in a change of 76%, against a bar of 3.5% and 18% for predicting no change"}}, "atoms_in_the_cell": {"C": 35, "H": 21, "N": 15, "Si": 41}, "density_g_per_cm3": 2.3, "youngs_modulus_gpa": 171.304, "mean_coordination": 3.791, "mean_bond_length_angstrom": 1.854, "formation_energy_ev_per_atom": -0.13, "pressure_gpa": -0.518, "bulk_modulus_gpa": 99.656, "shear_modulus_gpa": 70.582, "hse06_gap_between_levels_at_gamma_ev": 0.12, "failures": ["It gave no response to a field. Its gap in r²SCAN is under 0.25 eV, which is too narrow for a finite field."], "structure_from_the_learned_potential": {"cubic_cell_side_angstrom": 10.919, "positions_angstrom": {"C": [[4.411, 4.982, 3.034], [7.825, 5.982, 6.947], [3.875, 1.59, 6.265], [5.867, 7.785, 2.904], [2.297, 0.335, 0.589], [10.458, 5.27, 10.544], [7.352, 1.88, 8.615], [1.684, 9.552, 8.723], [0.639, 2.741, 0.963], [3.135, 7.589, 2.161], [9.816, 10.112, 1.266], [9.245, 0.455, 7.289], [6.92, 9.439, 0.459], [0.088, 7.41, 3.311], [1.485, 10.818, 5.746], [4.894, 6.511, 5.55], [3.15, 6.961, 9.806], [1.814, 5.385, 1.488], [8.741, 2.21, 3.523], [9.758, 10.126, 10.584], [1.904, 5.704, 4.534], [6.958, 9.838, 8.581], [4.271, 9.586, 4.745], [6.896, 8.581, 5.803], [0.486, 7.867, 0.319], [2.014, 7.948, 6.158], [5.262, 4.067, 10.037], [6.59, 0.826, 5.853], [5.925, 6.74, 8.463], [8.802, 7.302, 1.496], [10.211, 6.698, 6.161], [5.484, 0.936, 0.187], [7.701, 4.738, 9.638], [5.805, 6.425, 0.556], [8.14, 6.326, 4.357]], "H": [[1.986, 7.159, 6.932], [10.492, 6.636, 7.217], [0.01, 3.107, 8.756], [1.367, 4.756, 4.415], [3.778, 4.024, 5.462], [2.259, 3.378, 3.265], [3.037, 0.917, 3.751], [9.771, 10.431, 7.312], [10.518, 10.892, 1.573], [9.515, 1.022, 6.396], [9.177, 2.815, 4.334], [1.963, 10.611, 8.823], [2.505, 6.352, 9.154], [4.036, 1.074, 7.224], [9.486, 1.452, 3.267], [3.031, 2.267, 6.425], [10.666, 9.081, 6.872], [1.076, 0.843, 6.115], [8.838, 10.362, 1.671], [2.871, 1.733, 8.973], [0.854, 10.538, 4.891]], "N": [[8.686, 7.549, 9.588], [3.046, 2.146, 9.871], [5.842, 3.835, 7.071], [1.366, 10.535, 0.243], [3.594, 2.874, 1.222], [6.996, 4.068, 1.874], [4.581, 10.156, 1.965], [9.757, 0.591, 10.167], [4.277, 9.696, 10.048], [6.743, 0.005, 3.344], [8.882, 2.904, 0.525], [10.085, 2.831, 9.238], [6.033, 2.808, 4.278], [9.857, 4.691, 2.445], [4.32, 8.781, 7.518]], "Si": [[4.871, 6.132, 9.873], [4.531, 2.564, 10.702], [4.019, 10.697, 0.491], [9.029, 5.124, 5.757], [3.707, 5.318, 4.763], [9.089, 1.464, 8.794], [6.202, 10.743, 1.671], [2.195, 2.176, 0.472], [8.191, 9.196, 9.961], [0.556, 9.376, 10.244], [2.982, 4.105, 2.203], [4.284, 8.866, 2.98], [5.915, 10.327, 10.031], [10.256, 2.001, 0.066], [5.979, 5.62, 6.903], [5.853, 3.949, 3.088], [2.152, 6.985, 0.515], [1.724, 6.568, 2.895], [8.664, 3.464, 2.114], [3.855, 8.186, 5.96], [10.345, 8.378, 1.833], [6.049, 8.48, 7.627], [7.196, 1.454, 4.185], [7.722, 6.325, 8.751], [6.966, 7.788, 1.323], [7.375, 0.462, 7.471], [6.577, 4.755, 0.248], [9.351, 6.285, 2.954], [6.418, 7.178, 4.52], [3.371, 8.714, 8.998], [6.143, 10.142, 4.911], [9.808, 6.866, 10.804], [8.463, 7.372, 5.9], [4.733, 6.547, 2.085], [0.736, 7.061, 5.103], [9.256, 4.092, 10.148], [5.525, 2.442, 5.974], [0.219, 4.527, 1.123], [3.208, 0.254, 5.064], [1.179, 9.398, 6.924], [6.552, 3.465, 8.714]]}}, "structure_relaxed_by_dft": {"cubic_cell_side_angstrom": 10.919, "positions_angstrom": {"C": [[4.416, 4.968, 3.034], [7.81, 5.985, 6.937], [3.854, 1.585, 6.268], [5.862, 7.793, 2.905], [2.25, 0.327, 0.656], [10.439, 5.248, 10.565], [7.386, 1.895, 8.595], [1.683, 9.571, 8.73], [0.624, 2.714, 0.989], [3.127, 7.589, 2.166], [9.858, 10.142, 1.274], [9.254, 0.456, 7.234], [6.96, 9.46, 0.46], [0.083, 7.404, 3.31], [1.472, 10.812, 5.736], [4.868, 6.521, 5.552], [3.15, 6.992, 9.811], [1.834, 5.362, 1.49], [8.753, 2.195, 3.522], [9.807, 10.142, 10.591], [1.892, 5.697, 4.545], [6.973, 9.844, 8.581], [4.264, 9.589, 4.741], [6.881, 8.584, 5.804], [0.459, 7.817, 0.313], [2.008, 7.959, 6.157], [5.233, 4.078, 10.042], [6.56, 0.823, 5.869], [5.924, 6.76, 8.462], [8.791, 7.311, 1.494], [10.2, 6.719, 6.162], [5.518, 0.954, 0.195], [7.682, 4.74, 9.623], [5.794, 6.443, 0.551], [8.13, 6.317, 4.35]], "H": [[1.981, 7.157, 6.926], [10.461, 6.673, 7.231], [0.021, 3.161, 8.762], [1.346, 4.753, 4.416], [3.77, 3.999, 5.46], [2.269, 3.371, 3.297], [3.03, 0.921, 3.734], [9.778, 10.427, 7.28], [10.58, 10.908, 1.585], [9.505, 1.005, 6.324], [9.23, 2.789, 4.319], [1.942, 10.638, 8.852], [2.491, 6.407, 9.141], [4.039, 1.044, 7.216], [9.479, 1.425, 3.23], [2.999, 2.252, 6.439], [10.663, 9.071, 6.908], [1.048, 0.846, 6.074], [8.879, 10.417, 1.679], [2.868, 1.784, 8.926], [0.849, 10.499, 4.88]], "N": [[8.691, 7.55, 9.587], [3.047, 2.1, 9.865], [5.837, 3.842, 7.092], [1.561, 10.275, 0.368], [3.56, 2.822, 1.218], [6.999, 4.077, 1.878], [4.601, 10.163, 1.952], [9.844, 0.587, 10.123], [4.27, 9.768, 10.034], [6.747, 0.005, 3.361], [8.867, 2.883, 0.516], [10.102, 2.84, 9.232], [6.044, 2.815, 4.305], [9.852, 4.69, 2.435], [4.317, 8.806, 7.522]], "Si": [[4.859, 6.154, 9.864], [4.532, 2.559, 10.711], [4.023, 10.748, 0.503], [9.004, 5.186, 5.748], [3.695, 5.306, 4.769], [9.145, 1.458, 8.747], [6.232, 10.735, 1.682], [2.162, 2.169, 0.436], [8.215, 9.201, 9.966], [0.585, 9.324, 10.249], [2.988, 4.076, 2.214], [4.286, 8.872, 2.976], [5.931, 10.318, 10.036], [10.255, 2.003, 0.054], [5.957, 5.639, 6.907], [5.855, 3.945, 3.1], [2.15, 6.981, 0.519], [1.723, 6.554, 2.898], [8.656, 3.452, 2.111], [3.848, 8.196, 5.962], [10.338, 8.388, 1.832], [6.043, 8.489, 7.633], [7.204, 1.451, 4.212], [7.718, 6.333, 8.745], [6.961, 7.794, 1.326], [7.38, 0.451, 7.465], [6.556, 4.777, 0.255], [9.35, 6.294, 2.943], [6.396, 7.166, 4.522], [3.375, 8.745, 9.002], [6.122, 10.144, 4.912], [9.791, 6.852, 10.817], [8.45, 7.424, 5.898], [4.733, 6.544, 2.088], [0.734, 7.063, 5.104], [9.225, 4.087, 10.144], [5.498, 2.446, 5.984], [0.229, 4.516, 1.143], [3.196, 0.251, 5.054], [1.177, 9.409, 6.937], [6.538, 3.488, 8.731]]}}, "run_times": ["melt and quenches on learned NEPs in LAMMPS, and an anneal on PET-MAD-S 1.6, 6 runs (112 to 113 atoms): 4,426 to 6,214 s each on 4 vCPUs (AMD EPYC).", "r²SCAN+rVV10 relaxation in VASP, 6 runs (112 to 113 atoms): 398 to 4,473 s each on 16 vCPUs (AMD EPYC, Intel Xeon).", "r²SCAN response to a field in VASP, 3 runs (113 atoms): 1,577 to 2,698 s each on 16 vCPUs (AMD EPYC).", "r²SCAN response to a field in VASP (again, by damped steps, as the Born charges had missed their sum rule), 2 runs (113 atoms): 2,510 to 2,611 s each on 16 vCPUs (AMD EPYC, Intel Xeon).", "r²SCAN+rVV10 force constants in VASP, 3 runs (113 atoms): 722 to 1,074 s each on 16 vCPUs (AMD EPYC, Intel Xeon).", "r²SCAN+rVV10 elastic constants in VASP, 6 runs (112 to 113 atoms): 1,121 to 5,248 s each on 16 vCPUs (AMD EPYC).", "HSE06 levels in VASP, 4 runs (112 to 113 atoms): 112 to 745 s each on 16 vCPUs (AMD EPYC).", "r²SCAN optical spectrum in VASP, 4 runs (112 to 113 atoms): 473 to 839 s each on 16 vCPUs (AMD EPYC).", "r²SCAN response to a field in VASP, with no result: 403 s on 16 vCPUs (AMD EPYC)."]}